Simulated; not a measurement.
{"formula": "CoPdTe6", "space_group": "P-1", "property": "relaxed structure and formation energy", "method": {"name": "r²SCAN", "program": "dft", "known_error": "On compounds other than oxides and halides in our tests, it missed measured formation enthalpies by 0.06 eV per atom and volumes by 1.6% on average. Its competing phases and elements may have used any of our builds. Put on one zero, their energies agreed within 0.13 meV per atom in nine of ten, but about one magnetic run in fifty ended in another state."}, "notes": ["A learned potential took the relaxation's first steps, and DFT finished it. No distortion of lower symmetry was looked for, except any that an order of spins or orbitals brings, so the crystal may be unstable against one.", "The hull is built from a list of measured and predicted phases of these elements, in the same method. Most of those were relaxed by a learned potential and then loosely by DFT, which in a few left the potential's cell as it was.", "In our tests the cohesive energies of 22 transition metals missed by 0.4 eV per atom on average, and a compound carries its elements' errors in proportion.", "The states at the Fermi level are averaged over about 0.1 eV.", "A label such as Te1 counts that element's sites, in the structure's order.", "Our list of phases has no other structure of this formula, so none was compared."], "structure": {"cell": {"a": 6.438, "b": 6.527, "c": 6.616, "alpha": 61.23, "beta": 60.93, "gamma": 86.94}, "sites": [["Co", "1a", 0, 0, 0], ["Pd", "1e", 0.5, 0.5, 0], ["Te", "2i", 0.1937, 0.4149, 0.8577], ["Te", "2i", 0.2741, 0.7955, 0.1719], ["Te", "2i", 0.283, 0.0824, 0.5125]], "relaxed_in": "r²SCAN", "before_relaxation": {"source": "a calculated one from the Alexandria database", "space_group": "R-3", "cell": {"a": 6.598, "c": 15.897}, "sites": [["Co", "3a", 0, 0, 0], ["Pd", "3b", 0, 0, 0.5], ["Te", "18f", 0.0159, 0.3703, 0.4164]]}}, "values": {"formation_energy_eV_per_atom": -0.099, "energy_above_hull_meV_per_atom": 92, "cohesive_energy_eV_per_atom": 2.9, "band_gap_eV": 0.0, "states_at_fermi_level_per_eV_per_atom": 0.5, "unenhanced_sommerfeld_coefficient_mJ_per_K2_per_mol_of_atoms": 1.18, "density_g_per_cm3": 7.47, "volume_Å3_per_atom": 25.87, "magnetic_order": "none", "formation_energy_with_spin_orbit_eV_per_atom": -0.098, "band_gap_with_spin_orbit_eV": 0.0, "states_at_fermi_level_with_spin_orbit_per_eV_per_atom": 0.52, "dimensions_of_bonding": 3, "is_polar": false, "nearest_neighbours_Å": {"Co–Te": 2.54, "Pd–Te": 2.71}, "neighbours": {"Co": "6 Te (2 at 2.54, 2 at 2.56 and 2 at 2.60 Å) [CoTe₆ octahedron, angles 84 to 96°]", "Pd": "6 Te (2 at 2.71, 2 at 2.74 and 2 at 2.79 Å) [PdTe₆ octahedron, angles 82 to 98°]", "Te1": "1 Co at 2.56 Å, 1 Pd at 2.74 Å and 1 Te at 2.86 Å", "Te2": "1 Co at 2.54 Å, 1 Pd at 2.71 Å (Co–Te–Pd 117°) and 1 Te at 3.05 Å", "Te3": "1 Co at 2.60 Å, 1 Pd at 2.79 Å and 1 Te at 2.90 Å"}, "lowest_mixture_of_other_formulas": [{"formula": "CoPd2Te6", "space_group": "P-31m", "share_of_atoms": 0.562, "formation_energy_eV_per_atom": -0.283, "structure_is_by_analogy": true}, {"formula": "Te", "share_of_atoms": 0.25}, {"formula": "CoTe2", "space_group": "Pnnm", "share_of_atoms": 0.188, "formation_energy_eV_per_atom": -0.167, "structure_is_from": "the Materials Project"}], "energy_above_that_mixture_meV_per_atom": 92}, "notes_on_the_results": {"notes": ["The values with spin–orbit coupling rest on a further run, with no atom moved. All the others leave it out. The coupling's change in the states at the Fermi level is only rough, above all near a band's edge, since its tetrahedra aren't corrected for the bands' curvature.", "The crystal's relaxation began in space group R-3 with 8 atoms in the primitive cell, and didn't keep that symmetry.", "Through its 6 Te, Co shares corners with 6 Pd. Through its 6 Te, Pd shares corners with 6 Co.", "The formation energy is relative to ferromagnetic fcc Co (lower in r²SCAN than its usual form), fcc Pd (ferromagnetic in r²SCAN, unlike the real metal; the moments lower that metal by about 10 meV per Pd atom) and trigonal Te."]}, "run_times": {"relaxation_and_ground_state": ["The learned potential PET-OMat, first guess at the structure, which DFT may not use (8 atoms): 9 s on 4 vCPUs (AMD EPYC).", "r²SCAN single point, 6 runs (8 atoms): from 12 s (162 k-points, light settings) to 24 s (6×6×6 k-mesh, spin-polarised, light settings) on 4 vCPUs (AMD EPYC), summing to 1.9 min.", "r²SCAN single point, 5 runs (spin-polarised): from 16 s (16 atoms, 81 k-points, light settings) to 42 s (16 atoms, 108 k-points, light settings) on 16 vCPUs (AMD EPYC), summing to 2.1 min.", "r²SCAN relaxation, 7 runs: from 16 s (8 atoms, 6×6×6 k-mesh, spin-polarised, 7 steps) to 86 s (16 atoms, 96 k-points, spin-polarised, 17 steps) on 16 vCPUs (AMD EPYC), summing to 4.6 min.", "r²SCAN single point, 20 runs: from 16 s (8 atoms, 192 k-points, light settings) to 5.5 min (16 atoms, 96 k-points, spin-polarised, light settings) on 4 vCPUs (Intel Xeon), summing to 35 min.", "r²SCAN relaxation, 3 runs (8 atoms, 210 k-points): from 3.1 min (8 steps) to 6.3 min (spin-polarised, 10 steps) on 4 vCPUs (Intel Xeon), summing to 15 min.", "r²SCAN relaxation, 4 runs (16 atoms, spin-polarised, 12 steps): from 3.4 min to 19 min (both of those: 108 k-points) on 16 vCPUs (Intel Xeon), summing to 32 min.", "r²SCAN single point with band energies (8 atoms, 6×6×6 k-mesh, bands at 504 k-points): 2.2 min on 4 vCPUs (Intel Xeon).", "r²SCAN single point with density of states (8 atoms, 5×5×5 k-mesh, 10×10×10 k-mesh for the density of states): 73 s on 4 vCPUs (Intel Xeon).", "r²SCAN+SOC single point with density of states (8 atoms, 5×5×5 k-mesh, 10×10×10 k-mesh for the density of states): 59 s on 16 vCPUs (Intel Xeon).", "Together these used 14 vCPU-hours."]}}